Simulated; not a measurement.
{"formula": "GaAlN2", "space_group": "Pmc2_1", "property": "point defect", "of": {"defect": "interstitial Al"}, "method": {"name": "HSE06 supercell at one k-point, with the atoms held where r²SCAN left them after a search in PBEsol, and corrected for its size", "program": "VASP 6.6.1, with our DFT code for the band gap and the permittivities, and pydefect 0.10.1 for the correction", "known_error": "This sort of defect wasn't checked systematically, but donors' levels deeper than 0.1 eV were 0.3 eV from measured ones on average, and anion vacancies' 0.5 eV."}, "notes": ["Charges from +3 to −1 were calculated, in a supercell of 64 atoms whose images lie 9.8 Å apart. There, at one mean-value k-point, away from Γ, VASP relaxed 37 defect structures with PBEsol, and then, with r²SCAN, the best at each charge that the defect held. A relaxation stops, often at its first step in the second functional, once it is predicted to gain under 4 meV more in the first or 8 meV in the second, and that gain is counted. One that runs out of steps may have up to 50 meV left. The size correction (after Kumagai and Oba) uses a static permittivity of 8.6 to 9.7 by axis.", "VASP then ran HSE06 on six of the defect's structures and on the perfect cell, with the atoms held. Those are the states that were stable in r²SCAN or might become so, and the hybrid hasn't tested any other charge. The valence-band top is the perfect cell's highest level, moved by r²SCAN's step from its k-point to the true top, and the gap of 4.4 eV is HSE06's by our DFT code.", "Each charge's spin was chosen in PBEsol, at a k-point that splits degenerate levels, so a higher one may be the true one. Only its likeliest places were calculated, so a lower one may have been missed. Only the nearest neighbours are listed, so longer bonds may be left out.", "The remaining notes are on the crystal's structure and ground state.", "The gap in r²SCAN is typically 20 to 30% too narrow, by our tests."], "caution": "Some of these results are doubtful; see the notes after them.", "values": {"host_band_gap_eV": 4.38, "stable_charges": [3, 1, 0, -1], "transition_levels": [{"charges": "+3/+1", "above_valence_band_eV": 2.64, "below_conduction_band_eV": 1.74}, {"charges": "+1/0", "above_valence_band_eV": 3.86, "below_conduction_band_eV": 0.51}, {"charges": "0/-1", "above_valence_band_eV": 4.04, "below_conduction_band_eV": 0.34}]}, "structure": {"cell": {"a": 3.145, "b": 5.438, "c": 5.093}, "sites": [["Ga", "2a", 0, 0.1683, 0], ["Al", "2b", 0.5, 0.3342, 0.4995], ["N", "2a", 0, 0.1734, 0.385], ["N", "2b", 0.5, 0.3404, 0.8712]], "relaxed_in": "r²SCAN", "starting_structure": "an ordered model of a disordered alloy, made by putting other elements into a structure from the Materials Project or the Crystallography Open Database and relaxing it with the learned potential PET-OMat"}, "ground_state": {"method": "r²SCAN", "program": "our DFT code", "energy_above_hull_meV_per_atom": 3, "magnetic_order": "none"}, "notes_on_the_results": {"notes": ["As the Fermi level rises through the gap, the defect's charge goes from +3 to +1, then 0, then −1. (+3/+1) lies 2.64 eV above the valence-band top and 1.74 eV below the conduction-band bottom. It takes more than one electron at once (negative U), and there the charge +2 lies 0.34 eV higher. (+1/0) lies 3.86 eV above the valence-band top and 0.51 eV below the conduction-band bottom. (0/−1) lies 4.04 eV above the valence-band top and 0.34 eV below the conduction-band bottom.", "At a charge of +3, it has 6 N at 1.92 to 2.29 Å, 2 Al at 2.32 Å and 1 Ga at 2.33 Å. At a charge of +1, it has 4 N at 1.84 to 1.97 Å, and one Ga atom has moved 2.1 Å away from it. At a charge of 0, with one unpaired electron and 42% of the atoms' spin on one Ga, it has 4 N at 1.86 to 1.93 Å, and one Ga atom has moved 2.3 Å away from it. At a charge of −1, it has 4 N at 1.86 to 1.92 Å, and one Ga atom has moved 2.3 Å away from it.", "Where this defect's charge is +2, an atom has left its site, or a carrier lies some way off, so the defect has no clear centre. The size correction's point charge is then put at whichever of several places, among the defect's parts, makes the correction largest. One point charge describes so extended a defect only roughly, so that energy and its levels are less sure.", "At charges of +3, +1 and −1, 13 of the structures began with this Al exchanged with a nearby Ga. Low-lying results were relaxed at neighbouring charges too. The promising ones were relaxed with r²SCAN too, and were to count only where they lay over 0.05 eV below the best other structure. In VASP's runs with r²SCAN, those led to a lower structure than the rest of the search did, by 0.36 eV at +2, 1.08 eV at +1, 1.45 eV at 0 and 1.88 eV at −1. At +2 the hybrid was run both on the best of those structures and on the best other one, and took the lower by its own energies. At +2, +1, 0 and −1 this Al has taken the place of one Ga, and lies 0.26 to 0.31 Å from that site. So the defect is there really Al on Ga's site, with an interstitial Ga 2.41 to 2.56 Å away. At +1 that Ga has 3 N at 1.89 to 2.14 Å and 1 Ga at 2.27 Å. No barrier between the forms was calculated, so a higher one may persist, with other levels. Not every stable charge has that form, and a level between two forms holds only in equilibrium, since the atoms have to change places. Once this Al has the site of one Ga, and that atom lies about 3.4 Å away or more, the two are taken as separate defects, and aren't counted here. Those may together cost less.", "The charge 0 is stable by only 0.09 eV, which is within this method's error, so it may not be stable at all. HSE06 often makes so wide a gap too narrow, by a few tenths of an eV or, in the widest, by over 2 eV, so levels may lie further from one edge or both than is given, and one just inside the true gap may be missed."]}, "run_times": {"this_property": ["Our DFT code, r²SCAN single point (8 atoms, 108 k-points): 5 s on 4 vCPUs (AMD EPYC).", "Our DFT code, HSE06 single point (8 atoms, 72 k-points): 9 s on 16 vCPUs (AMD EPYC).", "Our DFT code, r²SCAN single point with band energies (8 atoms, 250 k-points, bands at 4 k-points): 7 s on 4 vCPUs (AMD EPYC).", "Our DFT code, r²SCAN DFPT Γ-point phonons, permittivity and Born charges with their ground state (8 atoms, 108 k-points, further k-points of its own for the field's response): 10 s on 16 vCPUs (AMD EPYC).", "pydefect, finite-size charge corrections, 43 runs: 2 to 5 s each on 4 vCPUs, summing to 1.9 min.", "Its runs, timed or not, include those on the perfect crystal, and the semilocal search for the defect's structures."]}}